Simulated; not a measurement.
{"series": "Ir(CH2CHCHCH2)(Cp)* + O* → Ir(CH2CHCCH2)(Cp)* + OH* (Cp is cyclopentadienyl, C5H5), on the clean faces of conductors", "what_changes": "the face", "about": "These values are gathered from the members' own records, and the series may have further members that aren't given here. A pair of members is compared in the methods that have both. The methods disagree on it if two put it in opposite orders, each by more than any stated margin, and it's otherwise too close to tell if one is within that margin. Signs are counted likewise. A percentage is null where the mean size is within the margin. Agreement between methods doesn't show that they're right.", "quantities": [{"quantity": "the reaction's energy, in eV", "methods_and_checks": ["Plane-wave PAW DFT. rev-vdW-DF2 made the structures and vibrations, from starts that learned potentials proposed, and r²SCAN+rVV10, optB88-vdW and RPBE are single points on those structures. optB88-vdW is close kin to rev-vdW-DF2, so their agreement shows little, and RPBE has no dispersion, so it binds large fragments too weakly. A star marks what is adsorbed. Each fragment is alone in its cell on a clean face, where a film that grows is crowded and rough. Energies are electronic, with no zero-point energy unless they say so. Against 9 binding energies of H, O and small molecules on Ru, Rh and Ir, derived from measurements, the mean absolute error was 0.33 eV (29% of the mean size) in rev-vdW-DF2, 0.49 (43%) in r²SCAN+rVV10, 0.33 (29%) in optB88-vdW and 0.29 (25%) in RPBE. In rev-vdW-DF2, all of them were too strong. RPBE's error is mostly that of NH₃ and two alkanes, which it binds too weakly or not at all. In rev-vdW-DF2, 7 differences between them of over 0.2 eV (0.61 on average) were 25% off, and 100% had the right sign. So rev-vdW-DF2 missed our pass mark (0.2 eV and 25%, with differences under 50% off and 85% right in sign). Trends between faces are barely tested. No measured case had a halogen, a precursor or a large ligand, or was on Mo or a compound. In all 26 whole reactions that were checked against tabulated enthalpies (of metal halides, carbonyls and RuO₄), all four methods put the way from the gaseous precursor to the film too far uphill, by a mean 1.6 to 1.9 eV a molecule (47% to 57% of the mean size). Their spread doesn't show this error, and how it's shared among the steps is unknown."], "members": [{"member": "Ir(111)", "note": "Ir(CH2CHCHCH2)(Cp)* is taken as it lands from the gas, with no full bond from its Ir to the slab. A form with one may be much lower, and may be the one in which it lands on another face.", "rev-vdW-DF2": -2.93, "r²SCAN+rVV10": -3.17, "optB88-vdW": -2.77, "RPBE": -2.01}, {"member": "Ir(211)", "rev-vdW-DF2": -1.0, "r²SCAN+rVV10": -1.07, "optB88-vdW": -0.97, "RPBE": -1.12}], "agreement": {"margin": 0.05, "all methods but RPBE": {"on_each_member's_sign": {"agree": 2, "disagree": 0}, "on_each_pair's_order": {"agree": 1, "disagree": 0}}, "all methods": {"on_each_member's_sign": {"agree": 2, "disagree": 0}, "on_each_pair's_order": {"agree": 1, "disagree": 0}}, "r²SCAN+rVV10 against rev-vdW-DF2": {"on_each_member's_sign": {"agree": 2, "disagree": 0}, "on_each_pair's_order": {"agree": 1, "disagree": 0}, "mean_difference": -0.155, "mean_absolute_difference_as_percent_of_the_mean_size": 7.9, "mean_absolute_difference_in_changes_between_members_as_percent_of_their_mean_size": 8.8}, "optB88-vdW against rev-vdW-DF2": {"on_each_member's_sign": {"agree": 2, "disagree": 0}, "on_each_pair's_order": {"agree": 1, "disagree": 0}, "mean_difference": 0.095, "mean_absolute_difference_as_percent_of_the_mean_size": 4.8, "mean_absolute_difference_in_changes_between_members_as_percent_of_their_mean_size": 6.7}, "RPBE against rev-vdW-DF2": {"on_each_member's_sign": {"agree": 2, "disagree": 0}, "on_each_pair's_order": {"agree": 1, "disagree": 0}, "mean_difference": 0.4, "mean_absolute_difference_as_percent_of_the_mean_size": 26.5, "mean_absolute_difference_in_changes_between_members_as_percent_of_their_mean_size": 53.9}}}, {"quantity": "the barrier, as the rise from the reactants to the highest of them, the top and the products, in eV", "methods_and_checks": ["Plane-wave PAW DFT. rev-vdW-DF2 made the structures and vibrations, from starts that learned potentials proposed, and r²SCAN+rVV10, optB88-vdW and RPBE are single points on those structures. optB88-vdW is close kin to rev-vdW-DF2, so their agreement shows little, and RPBE has no dispersion, so it binds large fragments too weakly. A star marks what is adsorbed. Each fragment is alone in its cell on a clean face, where a film that grows is crowded and rough. Energies are electronic, with no zero-point energy unless they say so. Against 15 barriers of small molecules on Ru, Rh, Ir and NiAl, derived from measurements (three are those of functionals that match molecular beams, one of them RPBE), the mean absolute error was 0.41 eV (46% of the mean size) in rev-vdW-DF2, 0.50 (55%) in r²SCAN+rVV10, 0.35 (39%) in optB88-vdW and 0.16 (18%) in RPBE. On average rev-vdW-DF2 put the 7 from the gas 0.56 eV (77%) too low, the 5 splittings on the surface 0.29 eV (31%) too low and the 3 recombinations 0.28 eV (22%) too high. In rev-vdW-DF2, 29 differences between them of over 0.2 eV (0.87 on average) were 58% off, and 86% had the right sign. So rev-vdW-DF2 missed our pass mark (0.2 eV and 25%, with differences under 50% off and 85% right in sign). RPBE met it. Trends between faces are barely tested. No measured case had a halogen, a precursor or a large ligand, or was on Mo or a silicide. In all 26 whole reactions that were checked against tabulated enthalpies (of metal halides, carbonyls and RuO₄), all four methods put the way from the gaseous precursor to the film too far uphill, by a mean 1.6 to 1.9 eV a molecule (47% to 57% of the mean size). Their spread doesn't show this error, and how it's shared among the steps is unknown."], "members": [{"member": "Ir(111)", "note": "In DFT a rough band between a minimum of the reactants and one of the products showed no saddle above both, so the top is the highest minimum on it. Ir(CH2CHCHCH2)(Cp)* is taken as it lands from the gas, with no full bond from its Ir to the slab. A form with one may be much lower, and may be the one in which it lands on another face. ", "rev-vdW-DF2": 0.49, "r²SCAN+rVV10": 0.53, "optB88-vdW": 0.51, "RPBE": 0.6}, {"member": "Ir(211)", "rev-vdW-DF2": 1.7, "r²SCAN+rVV10": 1.83, "optB88-vdW": 1.78, "RPBE": 1.85}], "agreement": {"margin": 0.05, "all methods but RPBE": {"on_each_member's_sign": {"agree": 2, "disagree": 0}, "on_each_pair's_order": {"agree": 1, "disagree": 0}}, "all methods": {"on_each_member's_sign": {"agree": 2, "disagree": 0}, "on_each_pair's_order": {"agree": 1, "disagree": 0}}, "r²SCAN+rVV10 against rev-vdW-DF2": {"on_each_member's_sign": {"agree": 2, "disagree": 0}, "on_each_pair's_order": {"agree": 1, "disagree": 0}, "mean_difference": 0.085, "mean_absolute_difference_as_percent_of_the_mean_size": 7.8, "mean_absolute_difference_in_changes_between_members_as_percent_of_their_mean_size": 7.4}, "optB88-vdW against rev-vdW-DF2": {"on_each_member's_sign": {"agree": 2, "disagree": 0}, "on_each_pair's_order": {"agree": 1, "disagree": 0}, "mean_difference": 0.05, "mean_absolute_difference_as_percent_of_the_mean_size": 4.6, "mean_absolute_difference_in_changes_between_members_as_percent_of_their_mean_size": 5.0}, "RPBE against rev-vdW-DF2": {"on_each_member's_sign": {"agree": 2, "disagree": 0}, "on_each_pair's_order": {"agree": 1, "disagree": 0}, "mean_difference": 0.13, "mean_absolute_difference_as_percent_of_the_mean_size": 11.9, "mean_absolute_difference_in_changes_between_members_as_percent_of_their_mean_size": 3.3}}}]}